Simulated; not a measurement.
{"formula": "Pt2CuIn4", "space_group": "R-3m", "property": "Bader charges", "method": {"name": "r²SCAN, with Bader's analysis of the density", "program": "our DFT code", "known_error": "In our tests on over 100 crystals, our DFT code's and VASP's mean charges of an element differed by 0.01 e in the median, and by about 0.3 e at most, in perchlorates, where our DFT code's match a calculation with all the electrons."}, "notes": ["Sites are numbered by element in the order of the structure's list, and are given only where an element's atoms differ by 0.05 e or more.", "A Bader charge is not an oxidation state: in a salt it's usually smaller, and in an alloy it also counts how the atoms share the space.", "Our own script averages the atoms' charges, and gives any maximum of the density on a bond between two like atoms of a non-metal or metalloid to those atoms.", "Electrons between the atoms, as in an electride, count as an atom's unless the density has a maximum there.", "The values leave out spin–orbit coupling."], "structure": {"cell": {"a": 4.315, "c": 27.087}, "sites": [["Pt", "6c", 0, 0, 0.0945], ["Cu", "3a", 0, 0, 0], ["In", "6c", 0, 0, 0.1996], ["In", "6c", 0, 0, 0.3807]], "relaxed_in": "r²SCAN", "starting_structure": "a calculated one from the Alexandria database"}, "values": {"mean_charges_e": {"Pt": -1.22, "Cu": -0.11, "In": 0.64}, "charges_of_unlike_sites_e": {"In1": 0.7, "In2": 0.58}, "mean_basin_volumes_Å3": {"Pt": 24.9, "Cu": 15.6, "In": 20.1}}, "ground_state": {"method": "r²SCAN", "program": "our DFT code", "energy_above_hull_meV_per_atom": 108, "magnetic_order": "none"}, "run_times": {"this_property": ["Our DFT code, r²SCAN single point with Bader charges (7 atoms, 722 k-points): 27 s on 4 vCPUs (Intel Xeon)."]}}